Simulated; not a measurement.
{"formula": "CsRb3Mg2Sn2", "space_group": "Pm", "property": "relaxed structure and formation energy", "method": {"name": "r²SCAN", "program": "dft", "known_error": "On alloys and other crystals with few anions or none in our tests, it missed measured formation enthalpies by 0.05 eV per atom and volumes by 1.5% on average. Its competing phases and elements may have used any of our builds. Put on one zero, their energies agreed within 0.13 meV per atom in nine of ten, but about one magnetic run in fifty ended in another state."}, "notes": ["A learned potential took the relaxation's first steps, and DFT finished it. No distortion of lower symmetry was looked for, except any that an order of spins or orbitals brings, so the crystal may be unstable against one.", "The values with spin–orbit coupling rest on a further run, with no atom moved. All the others leave it out.", "The hull is built from a list of measured and predicted phases of these elements, in the same method. Most of those were relaxed by a learned potential and then loosely by DFT, which in a few left the potential's cell as it was.", "A label such as Rb1 counts that element's sites, in the structure's order.", "The formation energy is relative to bcc Cs, bcc Rb, hcp Mg and grey Sn.", "Our list of phases has no other structure of this formula, so none was compared."], "caution": "Some of these results are doubtful; see the notes after them.", "values": {"formation_energy_eV_per_atom": -0.234, "energy_above_hull_meV_per_atom": 3, "cohesive_energy_eV_per_atom": 1.84, "band_gap_eV": 0.44, "gap_is_direct": false, "least_direct_gap_eV": 0.59, "density_g_per_cm3": 3.15, "volume_Å3_per_atom": 44.56, "magnetic_order": "none", "formation_energy_with_spin_orbit_eV_per_atom": -0.236, "band_gap_with_spin_orbit_eV": 0.45, "least_direct_gap_with_spin_orbit_eV": 0.59, "dimensions_of_bonding": 3, "is_polar": true, "nearest_neighbours_Å": {"Mg–Sn": 2.78, "Rb–Sn": 3.93, "Cs–Rb": 3.95, "Rb–Rb": 3.96}, "neighbours": {"Cs": "7 Rb at 3.95 to 4.99 Å, 4 Sn (1 at 4.03, 1 at 4.09 and 2 at 4.10 Å) and 4 Mg (2 at 4.20 and 2 at 4.32 Å)", "Rb1": "4 Sn (1 at 3.93 and 3 at 4.02 Å), 3 Cs (1 at 3.95, 1 at 4.81 and 1 at 4.99 Å), 4 Rb (2 at 4.18 and 2 at 4.38 Å) and 4 Mg (2 at 4.21 and 2 at 4.48 Å)", "Rb2": "5 Rb (3 at 3.96 to 4.18 and 2 at 4.81 to 4.98 Å), 4 Sn (1 at 4.05, 1 at 4.08 and 2 at 4.10 Å), 4 Mg (2 at 4.16 and 2 at 4.34 Å) and 2 Cs at 4.40 Å", "Rb3": "4 Sn (1 at 3.94, 2 at 4.00 and 1 at 4.04 Å), 5 Rb at 3.96 to 4.98 Å, 2 Cs at 4.17 Å and 4 Mg (2 at 4.19 and 2 at 4.48 Å)", "Mg": "2 Sn at 2.78 and 2.79 Å (179° apart), 2 Mg at 3.37 Å, 6 Rb at 4.16 to 4.48 Å and 2 Cs at 4.20 and 4.32 Å", "Sn1 and Sn2": "2 Mg at 2.78 to 2.79 Å (74 to 75° apart), 6 Rb at 3.93 to 4.10 Å and 2 Cs at 4.03 to 4.10 Å"}, "lowest_mixture_of_other_formulas": [{"formula": "Rb2MgSn", "space_group": "Cmcm", "share_of_atoms": 0.75, "formation_energy_eV_per_atom": -0.233, "structure_is_from": "OQMD"}, {"formula": "Cs2MgSn", "space_group": "Cmcm", "share_of_atoms": 0.25, "formation_energy_eV_per_atom": -0.251, "structure_is_from": "Alexandria"}], "energy_above_that_mixture_meV_per_atom": 3}, "structure": {"cell": {"a": 7.29, "b": 6.745, "c": 7.497, "beta": 104.75}, "sites": [["Cs", "1a", 0, 0, 0], ["Rb", "1a", 0.3424, 0, 0.6679], ["Rb", "1b", 0.0772, 0.5, 0.3886], ["Rb", "1b", 0.7355, 0.5, 0.7228], ["Mg", "2c", 0.5417, 0.2501, 0.1968], ["Sn", "1a", 0.7783, 0, 0.4499], ["Sn", "1b", 0.3011, 0.5, 0.9465]], "relaxed_in": "r²SCAN", "before_relaxation": {"source": "a calculated one from the Open Quantum Materials Database", "space_group": "Pm", "cell": {"a": 7.325, "b": 6.763, "c": 7.453, "beta": 104.72}, "sites": [["Cs", "1a", 0, 0, 0], ["Rb", "1a", 0.3429, 0, 0.6609], ["Rb", "1b", 0.0638, 0.5, 0.3755], ["Rb", "1b", 0.7173, 0.5, 0.7113], ["Mg", "2c", 0.5343, 0.2503, 0.1873], ["Sn", "1a", 0.7751, 0, 0.4445], ["Sn", "1b", 0.2869, 0.5, 0.9355]]}}, "notes_on_the_results": {"notes": ["With a gap as narrow as this crystal's, r²SCAN can put the wrong valley lowest, as it does in Ge.", "No moments survive from a start with parallel spins.", "The band gap is indirect, from the zone-boundary point k = (0.5, 0, −0.5) to Γ. The least direct gap lies at Γ. Here k is in the reciprocal axes of the conventional cell.", "In r²SCAN, a gap as narrow as this crystal's is often half the real one, or less."]}, "run_times": {"relaxation_and_ground_state": ["The learned potential PET-MAD, first guess at the structure, which DFT may not use (8 atoms): 7 s on 4 vCPUs (AMD EPYC).", "r²SCAN single point, 2 runs (8 atoms): 12 s (36 k-points) and 35 s (24 k-points, spin-polarised) on 4 vCPUs (Intel Xeon).", "r²SCAN relaxation, 2 runs (8 atoms): 8 s (120 k-points, 4 steps) and 14 s (60 k-points, 5 steps) on 16 vCPUs.", "r²SCAN single point with band energies (8 atoms, 72 k-points, bands at 126 k-points): 6 s on 16 vCPUs (AMD EPYC).", "r²SCAN single point with band energies, 2 runs (8 atoms, 72 k-points): 23 s (bands at 25 k-points) and 24 s (bands at 15 k-points) on 4 vCPUs (Intel Xeon).", "r²SCAN+SOC single point with band energies (8 atoms, 36 k-points, bands at 13 k-points): 20 s on 16 vCPUs (Intel Xeon).", "Together these used 20 vCPU-minutes."]}}